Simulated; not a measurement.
{"formula": "NpB4", "space_group": "P4/mbm", "property": "plasma frequency and Fermi velocity", "method": {"name": "r²SCAN", "program": "The DFT code and BoltzTraP2 26.3.1", "known_error": "In our tests on 28 metals, its plasma frequencies missed the measured ones by 13% in the median and were mostly too high, most of all in the magnets Fe and FeSn, at 1.7 and 2.6 times the measured."}, "notes": ["BoltzTraP2 interpolated the bands from 60 irreducible k-points. The sums over the Fermi surface are at 300 K, without spin–orbit coupling. The plasma frequency is Drude's, unscreened. All electrons are taken to have one mean free path λ, which isn't calculated. Correlations that make electrons heavier are left out.", "In reality an actinide's 5f bands are much changed by spin–orbit coupling and by correlation, which are left out, so these figures are only a rough guide wherever those bands reach the Fermi level.", "These are the figures of the magnetic order that is given, and can change much with that order.", "The remaining notes are on the crystal's structure and ground state.", "A partly filled 5f shell has several states in r²SCAN, and a calculation can end in one that is up to 0.1 eV per atom above the lowest, with another gap and another ranking of the magnetic orders. In our tests, r²SCAN's volumes for metals with moments on uranium, plutonium or americium ran from 6% too small to 15% too large.", "The ground state's moments on neptunium are the spins alone, without the orbital moments that spin–orbit coupling brings. The real moments on neptunium, and their order, may be quite different, and in many such metals they vanish.", "DFT can miss strong correlation in the 5f bands of neptunium, so the real states at the Fermi level may be quite different.", "r²SCAN can give a metal moments that are too large, or that the real one lacks, and can choose the wrong order."], "structure": {"cell": {"a": 7.129, "c": 4.056}, "sites": [["Np", "4g", 0.1831, 0.6831, 0], ["B", "4e", 0, 0, 0.2021], ["B", "4h", 0.4127, 0.9127, 0.5], ["B", "8j", 0.0397, 0.1759, 0.5]], "relaxed_in": "r²SCAN", "starting_structure": "a calculated one from the Materials Project"}, "values": {"plasma_frequency_eV": 2.3, "rms_fermi_velocity_1e5_m_per_s": 3.21, "resistivity_times_mean_free_path_1e-16_ohm_m2": 31.6, "lowest_plasma_frequency_eV": 2.1, "highest_plasma_frequency_eV": 2.65, "resistivity_times_mean_free_path_along_best_axis_1e-16_ohm_m2": 24.3, "resistivity_times_mean_free_path_along_worst_axis_1e-16_ohm_m2": 37.2}, "ground_state": {"method": "r²SCAN", "program": "dft", "energy_above_hull_meV_per_atom": 0, "magnetic_order": "antiferromagnetic"}, "notes_on_the_results": {"notes": ["The plasma frequency is 2.10 eV in the ab plane and 2.65 along c, with a root mean square of 2.30. On their own k-mesh, these sums have 0.20 states per eV and atom at the Fermi level.", "The resistivity times λ is 37.2 × 10⁻¹⁶ Ω m² in the ab plane and 24.3 along c, with a harmonic mean of 31.6."]}, "run_times": {"this_property": ["r²SCAN single point with band energies, 3 runs (40 atoms, 216 k-points, spin-polarised): from 74 s (bands at 30 k-points) to 2.6 min (bands at 320 k-points) on 16 vCPUs (AMD EPYC), summing to 5.2 min.", "BoltzTraP2, band interpolation and Boltzmann transport, 2 runs (40 atoms, 20 bands): 3 s (60 irreducible k-points) and 4 s (30 irreducible k-points) on 4 vCPUs (Intel Xeon).", "Together these used 84 vCPU-minutes."]}}